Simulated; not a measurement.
{"formula": "Sr3Mn2TaO9", "space_group": "P-3m1", "property": "refractive index and optical absorption", "method": {"name": "r²SCAN+U by independent particles, moved to HSE06's gap, without excitons, local fields, phonons or spin–orbit coupling", "program": "dft", "known_error": "We have no test on magnets, and in our tests on 54 other crystals with direct gaps over 1.2 eV, it missed the refractive index measured below the gap by 3% on average."}, "notes": ["In a magnet one shift for all transitions is crude, and those within an ion's own shell, which colour many such crystals, are missing. Its magnetic order, with its orbitals, has less symmetry than the given structure, and so adds to any difference between polarisations. Domains, or warmth, would average that part out.", "The onsets share the error of HSE06's gap. In our tests on 44 magnetic insulators of 3d metals, HSE06 missed the measured gap, mostly an edge of absorption, by 0.7 eV on average, and was usually too wide.", "The remaining notes are on the crystal's structure and ground state.", "In our tests on oxides, the gap in r²SCAN with a U missed measured ones by 0.5 eV on average, and was about as often too wide as too narrow.", "r²SCAN+U can choose the wrong magnetic order, or give one to a crystal that really has none."], "caution": "Some of these results are doubtful; see the notes after them.", "structure": {"cell": {"a": 5.527, "c": 6.793}, "sites": [["Sr", "1a", 0, 0, 0], ["Sr", "2d", "1/3", "2/3", 0.3197], ["Mn", "2d", "1/3", "2/3", 0.8409], ["Ta", "1b", 0, 0, 0.5], ["O", "3e", 0.5, 0, 0], ["O", "6i", 0.1676, 0.8324, 0.6683]], "relaxed_in": "r²SCAN+U (U = 1.7 eV on Mn)", "starting_structure": "a calculated one from the Alexandria database"}, "values": {"refractive_index_at_long_wavelengths": 2.49, "electronic_permittivity": 6.28, "refractive_index_at_589_nm": 2.89, "refractive_index_at_589_nm_by_polarisation": {"across c": 2.78, "along c": 2.56}, "birefringence_at_long_wavelengths": 0.632, "birefringence_at_589_nm": 1.105, "abbe_number": null, "onset_of_direct_absorption_at_1_per_μm_eV": 1.84, "onset_above_band_gap_eV": 0.16, "onset_of_direct_absorption_at_10_per_μm_eV": 1.95, "direct_absorption_at_589_nm_per_μm": 27, "efficiency_of_an_ideal_solar_cell_0.5_μm_thick_by_direct_absorption_percent": 23.9}, "ground_state": {"method": "r²SCAN+U", "program": "dft", "energy_above_hull_meV_per_atom": 0, "magnetic_order": "antiferromagnetic"}, "notes_on_the_results": {"notes": ["Every transition is moved up by 0.82 eV, which makes the least direct gap 1.71 eV, as in HSE06. That is also its band gap, to within 0.02 eV.", "The transition across r²SCAN+U's least direct gap is weak: its Kane energy 2|p|²/m is 0.02 eV, as a mean over polarisations (0.03 across c and 0.00 along c). The first transition at that point whose mean Kane energy is 1 eV or more lies 0.24 eV higher.", "Some polarisation reaches 1 per μm at 1.83 eV, and at 2.12 eV all of them do, a spread of 0.29 eV.", "Up to 9 eV, the mean ε₂, smoothed, has peaks of 9.2 at 2.1 eV, 2.3 at 3.8 eV and 6.4 at 6.3 eV.", "Light of 589 nm lies above the direct gap, so the index there is the real part of a complex one, which we haven't tested and which can change fast with the wavelength. The mean index doesn't rise from 656 nm to 486, where it is 3.46 and 2.09, so it has no Abbe number.", "The mean indices, the absorption, its onsets and the efficiency are from n and k averaged over the three principal polarisations, whose permittivities are the eigenvalues of the complex tensor. The electronic permittivity is the mean of those eigenvalues in the static limit, and so needn't be the mean index squared. At 589 nm the three polarisations have indices of 2.44, 2.49 and 3.74, and coefficients 4πk/λ of 1.6, 1.4 and 78 per μm. The principal polarisations aren't all linear here, so their indices differ from those of linear ones, which give the birefringence. The calculated state has less symmetry than the space group, so the principal polarisations aren't those that the space group singles out, and this spectrum is that of one domain. A figure across c is from ε averaged over that plane. The onsets that are given for single polarisations are for linear ones, which needn't be these. Where the polarisations differ much, a real film or powder can be far from their mean, depending on its grains' size and orientation.", "Sunlight (AM1.5G) offers 22.9 mA/cm² above the band gap of 1.69 eV, of which a film 500 nm thick on a mirror, with no reflection at its front, absorbs 18.8. With only the radiative loss of a perfect absorber with that gap, a film's efficiency would be 23.9%.", "The order of its spins splits polarisations that the given structure makes alike, so the spread of the onsets is unsure, and the birefringence may owe something to that order.", "The remaining notes are on the crystal's structure and ground state.", "In its magnetic order, a distortion strains the crystal by up to 2.6% and shifts atoms by up to 0.06 Å, which is averaged out in the structure that is given."]}, "run_times": {"this_property": ["HSE06 single point with band energies (30 atoms, 18 k-points, bands at 11 k-points, spin-polarised): 1.8 min on 16 vCPUs (AMD EPYC).", "r²SCAN+U single point with independent-particle optics, 2 runs (30 atoms, 120 k-points, spin-polarised): 47 s (1 k-point for the optics, 98 empty bands) and 74 min (142 empty bands) on 16 vCPUs (AMD EPYC).", "Together these used 21 vCPU-hours."]}}